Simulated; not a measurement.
{"formula": "Li2SrNiH8", "space_group": "P-3m1", "property": "Bader charges", "method": {"name": "r²SCAN, with Bader's analysis of the density", "program": "our DFT code", "known_error": "In our tests on over 100 crystals, our DFT code's and VASP's mean charges of an element differed by 0.01 e in the median, and by about 0.3 e at most, in perchlorates, where our DFT code's match a calculation with all the electrons."}, "notes": ["Sites are numbered by element in the order of the structure's list, and are given only where an element's atoms differ by 0.05 e or more.", "A Bader charge is not an oxidation state: in a salt it's usually smaller, and in an alloy it also counts how the atoms share the space.", "Our own script averages the atoms' charges, and gives any maximum of the density on a bond between two like atoms of a non-metal or metalloid to those atoms."], "values": {"mean_charges_e": {"Li": 0.89, "Sr": 1.56, "Ni": 0.23, "H": -0.45}, "charges_of_unlike_sites_e": {"H1": -0.77, "H2": -0.34}, "mean_basin_volumes_Å3": {"Li": 3.4, "Sr": 19.2, "Ni": 11.3, "H": 9.3}}, "structure": {"cell": {"a": 4.39, "c": 6.684}, "sites": [["Li", "2d", "1/3", "2/3", 0.3743], ["Sr", "1a", 0, 0, 0], ["Ni", "1b", 0, 0, 0.5], ["H", "2d", "1/3", "2/3", 0.0982], ["H", "6i", 0.1579, 0.8421, 0.6299]], "relaxed_in": "r²SCAN", "starting_structure": "a calculated one from the Alexandria database"}, "ground_state": {"method": "r²SCAN", "program": "our DFT code", "energy_above_hull_meV_per_atom": 14, "magnetic_order": "none"}, "notes_on_the_results": {"notes": ["The remaining notes are on the crystal's structure and ground state.", "At its size, the gap in r²SCAN is typically 20 to 40% too narrow, by our tests, and can be under half the real one."]}, "run_times": {"this_property": ["Our DFT code, r²SCAN single point with Bader charges (12 atoms, 450 k-points): 16 s on 4 vCPUs (Intel Xeon)."]}}